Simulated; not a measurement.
{"formula": "HfCo", "space_group": "Cmcm", "property": "magnetic ground state among collinear orders", "method": {"name": "r²SCAN", "program": "dft", "known_error": "On metals of V to Ni other than oxides and halides in our tests, it told rightly whether a magnet has a net moment or is an antiferromagnet in 82 of 96, made strong magnets' net moments 14% too large on average, and gave moments to 13 of 22 that have no magnetic order. Its competing phases and elements may have used any of our builds. Put on one zero, their energies agreed within 0.13 meV per atom in nine of ten, but about one magnetic run in fifty ended in another state."}, "notes": ["The moments are spins alone, and a site's is that within a sphere whose radius is about 0.4 of its atom's shortest bond.", "A label such as Hf1 counts that element's sites, in the structure's order.", "The values with spin–orbit coupling rest on a further run, with no atom moved and the spins started along c. All the others leave it out.", "r²SCAN puts the magnetic metals Cr, Fe and Co too low in energy beside many of their compounds, so one that has been made can seem unstable, most of all where that element is among its competing phases.", "Plain r²SCAN's moments in the antiferromagnetic metals that we tested were about right where the measured ones are large, but 1 to 2 μB too high where those are about 2 μB or less. Plain r²SCAN also gives moments, small or large, to many metals that have no magnetic order."], "caution": "Some of these results are doubtful; see the notes after them.", "values": {"magnetic_order": "antiferromagnetic", "kind_of_order_is_decided_in_this_method": true, "net_moment_μB_per_formula_unit": 0.0, "site_moments_μB": {"Hf1": [0.18, -0.18], "Hf2": [0.09, -0.09], "Co1": [1.26, -1.26], "Co2": [0.82, -0.82]}, "with_spin_orbit": {"sizes_of_spin_moments_μB": {"Hf": 0.13, "Co": {"from": 0.81, "to": 1.26}}}, "without_it_on_the_same_k_points": {"sizes_of_spin_moments_μB": {"Hf": 0.13, "Co": {"from": 0.82, "to": 1.26}}}, "list_of_orders": [{"order": "the ground state's order (spins opposed in none of the Co1–Co2 pairs at 2.91 Å, all of the Co2–Co2 pairs at 4.04 Å and all of the Co1–Co2 pairs at 5.25 Å)", "energy_meV_per_magnetic_atom": -32}, {"order": "spins opposed in all of the Co1–Co2 pairs at 2.91 Å, all of the Co2–Co2 pairs at 4.04 Å and none of the Co1–Co2 pairs at 5.25 Å", "energy_meV_per_magnetic_atom": -14.4}, {"order": "spins opposed in half of the Co1–Co2 pairs at 2.91 Å, all of the Co2–Co2 pairs at 4.04 Å and half of the Co1–Co2 pairs at 5.25 Å", "energy_meV_per_magnetic_atom": -11.5}, {"order": "parallel spins", "energy_meV_per_magnetic_atom": 0}]}, "structure": {"cell": {"a": 3.154, "b": 18.591, "c": 4.319}, "sites": [["Hf", "4c", 0, 0.0607, 0.25], ["Hf", "4c", 0, 0.8075, 0.25], ["Co", "4c", 0, 0.4375, 0.25], ["Co", "4c", 0, 0.669, 0.25]], "relaxed_in": "r²SCAN", "starting_structure": "a calculated one from the Open Quantum Materials Database"}, "ground_state": {"method": "r²SCAN", "program": "dft", "energy_above_hull_meV_per_atom": 78}, "notes_on_the_results": {"notes": ["By their coarse meshes of k-points, the list's energies can be several meV off.", "The crystal lies 78 meV per atom above another structure of this formula, a measured one (COD 1525530) in space group Pm-3m.", "Spins are parallel out to 3.17 Å, and opposed in all of the Co2–Co2 pairs at 4.03 Å and in none of the Co1–Co2 pairs at 4.30 Å. The spins form alternating (100) layers, 1.6 Å apart.", "This is the lowest state found from 21 collinear starts. The list's distances and energies, per Co, are from rougher runs with fewer k-points, on the structure relaxed from parallel spins. With the two compared states relaxed and with the full k-points, this state lies 34 meV per Co below parallel spins. The list leaves out further states, from −7.8 up."]}}